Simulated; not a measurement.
{"formula": "Ag2HgI4", "space_group": "I-4", "property": "effective masses", "method": {"name": "r²SCAN+rVV10 without spin–orbit coupling or phonons, as the bare bands' conductivity masses, averaged over each edge's carriers at 300 K", "program": "The DFT code and BoltzTraP2 26.3.1", "known_error": "In our tests against HSE06 with spin–orbit coupling, r²SCAN's mean masses were 8% off for the electrons of 12 semiconductors and 13% off for the holes of nine, which were mostly too light."}, "notes": ["A carrier's mass is the harmonic mean over directions.", "The distance to the next band is the least at one k-point, among the states within 0.1 eV of the edge.", "Spin–orbit coupling on its heavy atoms can change the masses markedly.", "Spin–orbit coupling splits a degenerate valence top, and can make the holes' density-of-states mass lighter.", "The remaining notes are on the crystal's structure and ground state.", "r²SCAN+rVV10 puts Cu's and Ag's filled d levels too high, so such a compound's gap is typically 1 to 2 eV too narrow, and can close.", "With spin–orbit coupling a gap in r²SCAN+rVV10 is usually too narrow, so it needn't be nearer the real one than the gap without."], "values": {"electron_mass_mₑ": 0.27, "electron_masses_by_direction_mₑ": {"in the ab plane": 0.27, "along c": 0.29}, "electron_density_of_states_mass_mₑ": 0.26, "effective_density_of_conduction_states_at_300_K_per_cm3": 3.3e+18, "conduction_bottom_at": "Γ", "distance_to_the_next_conduction_band_eV": 2.13, "hole_mass_mₑ": 0.91, "hole_density_of_states_mass_mₑ": 1.8, "effective_density_of_valence_states_at_300_K_per_cm3": 5.9e+19, "valence_top_at": "Γ", "distance_to_the_next_valence_band_eV": 0.0}, "structure": {"cell": {"a": 6.344, "c": 12.636}, "sites": [["Ag", "2a", 0, 0, 0], ["Ag", "2c", 0, 0.5, 0.25], ["Hg", "2b", 0, 0, 0.5], ["I", "8g", 0.23, 0.2703, 0.635]], "relaxed_in": "r²SCAN+rVV10", "starting_structure": "a measured one from the Crystallography Open Database"}, "ground_state": {"method": "r²SCAN+rVV10", "program": "dft", "energy_above_hull_meV_per_atom": 5, "magnetic_order": "none"}, "notes_on_the_results": {"notes": ["Two bands meet at the valence top."]}, "run_times": {"this_property": ["r²SCAN+rVV10 single point with band energies (7 atoms, 36 k-points, bands at 34 k-points): 18 s on 4 vCPUs (AMD EPYC).", "r²SCAN+rVV10 single point with band energies, 5 runs (7 atoms, 36 k-points): from 14 s (bands at 187 k-points) to 23 s (bands at 320 k-points) on 16 vCPUs (AMD EPYC), summing to 94 s.", "BoltzTraP2, band interpolation and Boltzmann transport (7 atoms, 4 bands, 653 irreducible k-points): 22 s on 4 vCPUs (AMD EPYC).", "Together these used 28 vCPU-minutes."]}}